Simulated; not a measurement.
{"property": "hyperfine couplings of a paramagnetic defect, as ESR and ENDOR would see them", "host": "wurtzite AlN", "formula": "AlN", "defect": "Be on a site of Al next to Y on a site of Al", "symbol": "Be_Al–Y_Al", "charge": 0, "spin_S": "1/2", "method": "Every coupling is calculated by DFT, and not measured, in the plane-wave PAW program VASP 6.6.1 (a patched build), with the tensors as in Szász, Hornos, Marsman and Gali (Phys. Rev. B 88, 075202). Each is under its method's name: the screened hybrid HSE06; DD-PBE0, an unscreened hybrid with a share of 1/ε∞ = 0.236 of exact exchange (with ε∞ from r²SCAN in our DFT code); the meta-GGA r²SCAN; or the GGA PBEsol. With less exact exchange a trapped carrier tends to spread further. The cell has 160 sites, on r²SCAN's lattice from our DFT code, with the Γ point alone, a cutoff of 400 eV and the PAW files Al_GW, Be_sv, N and Y_sv. The starting structure and the spin came from an earlier search over sites, shapes and spins, in r²SCAN and HSE06 in our DFT code. HSE06 relaxed it at that spin, aiming at forces under 0.05 eV/Å. Each method was then made self-consistent at that one structure and spin, from HSE06's orbitals. To show the one k-point's error, which is probably smaller in the hybrids, PBEsol was also run on a 2×2×2 Monkhorst–Pack mesh. The contact term includes VASP's perturbative term for the core's polarisation at N, which VASP finds with a GGA's potential in every method. It leaves out the frozen core's polarisation at Al and Y. The calculation is scalar-relativistic, with no spin–orbit coupling, and so has no g shift and no orbital term. It has no vibrations either. Nuclear spins, moments and abundances are from EasySpin's table, after Stone (IAEA INDC(NDS)-0658 and 0650).", "lab_check": "For nuclei other than transition-metal guests' own, the method passed its check against 73 measured couplings of 45 centres: HSE06's median error in a coupling's size was 7%, with 65 within 30%. DD-PBE0's was 7%, r²SCAN's 10% and PBEsol's 19%. HSE06's median error in 16 measured quadrupole couplings' sizes was 8%, and 58 of 71 centres had the point group of their source's model. Signs weren't checked, and many of the measured values were read from abstracts or from others' tables. Another 8 measured centres have no finished calculation.", "known_error": "In tests in HSE06 on a few centres, the largest coupling of the atom with the most spin changed by up to 7% in a cell twice as large (5 centres, in SiC, AlN, Si₃N₄ and HfO₂), by up to 3% with a higher cutoff and finer grids (9 centres), and by under 1% when relaxed further (10). In the first two of those tests, weaker couplings changed by up to 11% and 6%. All of those were at the Γ point. For five more centres in smaller cells of InGaZnO₄, In₂O₃ and ZnO, three of them at a mean-value point, the higher cutoff and finer grids changed none by over 4%. In narrower gaps the spin reaches further, and the errors are larger: for Se⁺ in Si, in PBEsol, 512 sites on a mesh changed the nearest Si's coupling by about 20%, and a weaker one by over a factor of two. Each PAW file was tested on a few small radicals or free ions, against all-electron X2C in PySCF in the same functional, with the coupling's operator by our own code. Each isotope below has VASP's error in a for the worst test with s-like spin, and for the worst with pure p or d spin, whose a comes from polarisation alone, where there was such a test. Those errors are percentages of the all-electron HSE06 value, and a positive one lies on the side away from zero. With p or d spin, much of r²SCAN's and PBEsol's difference from HSE06 in a is this error in the core's treatment, so b and the atoms' spins compare the functionals more fairly. The field gradients weren't tested in that way. Quadrupole couplings of B, Zn, Ga, Ge and In may be somewhat off. Searching 61 defects again, with three times the random moves, found a lower state at 7 of their 183 stable charges (4%).", "definitions": "Couplings are for H = S·A·I, with the state's whole spin S, and include the sign of the isotope's magnetic moment. The isotropic part a is the contact term. The axial part b is half of the dipolar principal value of largest size, so an axial tensor has a + 2b along its axis and a − b across it. At g = 2, 28.0 MHz splits a line by 1 mT. Vzz is the electric field gradient's principal value of largest size, and η is |Vxx − Vyy|/|Vzz|. In the methods other than HSE06, b and Vzz are from the principal values whose axes lie nearest to HSE06's. An atom's spin is the net spin, in electrons, of all the space that is nearer to it than to any other atom, so a vacancy's is shared among its neighbours. The parts by angular momentum are those within its PAW sphere, which misses much of a diffuse orbital and can take in some of a neighbour's. Places are in Å from the defect's middle. They and the axes are in the Cartesian frame of the primitive cell below. A small v is a vacancy.", "notes": ["The quadrupole coupling of Al may be somewhat too small, through its PAW file.", "The quadrupole coupling of Be may be somewhat too large, through its PAW file.", "In r²SCAN the a of Be is a little rough. "], "structure_in_HSE06": {"in_words": "One Y lies on a 4-fold site of Al, with 5 N at 2.13 to 2.87 Å. One Be lies on a 4-fold site of Al, with 4 N at 1.79 to 1.83 Å. Those two atoms are 3.05 Å apart.", "atoms_as_element_x_y_z_spin": ["Y 0.79 -1.30 -0.09 0.06", "Be -0.79 1.30 0.09 -0.01", "N -0.68 1.21 1.87 0.00", "N -0.68 2.97 -0.56 0.16", "N -2.18 0.33 -0.54 0.00", "N 0.79 0.81 -0.69 0.69", "N -0.89 -2.50 -0.64 0.02", "N 2.55 -2.45 -0.62 0.00", "N 0.86 -1.47 2.10 0.00"]}, "spin_on_all_atoms_by_element": {"HSE06": {"Al": 0.01, "Be": -0.01, "N": 0.94, "Y": 0.06}, "DD-PBE0": {"Al": 0.01, "Be": -0.01, "N": 0.94, "Y": 0.06}, "r²SCAN": {"Al": 0.01, "Be": -0.01, "N": 0.94, "Y": 0.05}, "PBEsol": {"Al": 0.03, "Be": 0.0, "N": 0.92, "Y": 0.05}, "PBEsol on the mesh": {"Al": 0.03, "Be": 0.0, "N": 0.92, "Y": 0.05}}, "isotopes": {"⁸⁹Y": {"I": "1/2", "γ/2π_MHz/T": -2.095, "natural_abundance_percent": 100.0, "tests_on_radicals": {"with pure d spin": "none", "with s-like spin": {"all_electron_a_in_HSE06_MHz": -782, "VASP's_error_percent": {"HSE06": 3, "r²SCAN": 4, "PBEsol": 3}}, "VASP's_error_in_b_in_HSE06_percent": 8}}, "⁹Be": {"I": "3/2", "γ/2π_MHz/T": -5.983, "Q_barn": 0.0529, "natural_abundance_percent": 100.0, "tests_on_radicals": {"with s-like spin": {"all_electron_a_in_HSE06_MHz": -180, "VASP's_error_percent": {"HSE06": 0, "r²SCAN": -8, "PBEsol": 1}}, "VASP's_error_in_b_in_HSE06_percent": -4}}, "¹⁴N": {"I": "1", "γ/2π_MHz/T": 3.078, "Q_barn": 0.02044, "natural_abundance_percent": 99.632, "tests_on_radicals": {"with s-like spin": {"all_electron_a_in_HSE06_MHz": 127, "VASP's_error_percent": {"HSE06": 2, "r²SCAN": 13, "PBEsol": 5}}, "with pure p spin": {"all_electron_a_in_HSE06_MHz": 26.2, "VASP's_error_percent": {"HSE06": 6, "r²SCAN": 67, "PBEsol": 22}}, "VASP's_error_in_b_in_HSE06_percent": 3}}, "²⁷Al": {"I": "5/2", "γ/2π_MHz/T": 11.103, "Q_barn": 0.1466, "natural_abundance_percent": 100.0, "tests_on_radicals": {"with s-like spin": {"all_electron_a_in_HSE06_MHz": 640, "VASP's_error_percent": {"HSE06": -1, "r²SCAN": -5, "PBEsol": 0}}, "with pure p spin": {"all_electron_a_in_HSE06_MHz": -118, "VASP's_error_percent": {"HSE06": 4, "r²SCAN": 11, "PBEsol": -4}}, "VASP's_error_in_b_in_HSE06_percent": 0}}}, "about_the_shells": "No symmetry was imposed on the runs. The approximate point group has those of the crystal's operations that keep the nearby atoms within 0.07 Å (0.2 Å in a flexible network, if its bonds match), and the main spins and their couplings within 15%, in HSE06 or on a mesh if one was run. Spins and tensors are averaged over it, since the supercell and its k-point often have less symmetry than the defect. Where they split like nuclei by more than that, the group found is too low. A shell is the nuclei of one element that lie about as far from the defect's middle and whose principal values match within about 5% of the largest, by symmetry or by chance. Its values are their mean, and its place, neighbours and axis are those of one of them. Only the defect's own atoms, those with the most spin and the most strongly coupled are given, and none that lies nearly as close to the defect's image in the next cell. The values are for one frozen structure, whose spin can be gathered on fewer atoms than ESR finds. A real centre that hops or tunnels between like distortions shows their average, and one on another of the host's sites may differ.", "approximate_point_group": "C1", "shells": [{"nucleus": "⁸⁹Y", "count": 1, "role": "the defect's own", "place_Å": "0.79 -1.30 -0.09", "from_the_nearest_atom_with_the_most_spin_Å": 2.19, "neighbours": "5 N at 2.13 to 2.87 Å", "spin_on_each_atom": {"HSE06": 0.056, "DD-PBE0": 0.056, "r²SCAN": 0.054, "PBEsol": 0.052, "PBEsol on the mesh": 0.051}, "spin_in_its_sphere_in_HSE06": {"s": 0.006, "p": 0.06, "d": 0.066, "f": 0.008}, "isotropic_a_MHz": {"HSE06": -40.0, "DD-PBE0": -39.8, "r²SCAN": -33.5, "PBEsol": -10.3, "PBEsol on the mesh": -11.5}, "axial_b_MHz": {"HSE06": -12.1, "DD-PBE0": -12.1, "r²SCAN": -12.2, "PBEsol": -11.7, "PBEsol on the mesh": -11.8}, "principal_values_in_HSE06_MHz": [-64.2, -28.0, -27.6], "axis_of_b_in_HSE06": "0.16 0.95 -0.27"}, {"nucleus": "⁹Be", "count": 1, "role": "the defect's own", "place_Å": "-0.79 1.30 0.09", "from_the_nearest_atom_with_the_most_spin_Å": 1.83, "neighbours": "4 N at 1.79 to 1.83 Å", "spin_on_each_atom": {"HSE06": -0.005, "DD-PBE0": -0.005, "r²SCAN": -0.005, "PBEsol": 0.002, "PBEsol on the mesh": 0.001}, "spin_in_its_sphere_in_HSE06": {"s": -0.003, "p": -0.003}, "isotropic_a_MHz": {"HSE06": 4.75, "DD-PBE0": 4.71, "r²SCAN": 5.03, "PBEsol": 3.13, "PBEsol on the mesh": 3.09}, "axial_b_MHz": {"HSE06": -0.83, "DD-PBE0": -0.82, "r²SCAN": -0.71, "PBEsol": -0.52, "PBEsol on the mesh": -0.52}, "principal_values_in_HSE06_MHz": [6.24, 4.92, 3.09], "axis_of_b_in_HSE06": "0.87 -0.25 -0.43", "quadrupole_coupling_eQVzz/h_MHz": {"HSE06": 0.59, "DD-PBE0": 0.59, "r²SCAN": 0.54, "PBEsol": 0.49, "PBEsol on the mesh": 0.48}, "η_in_HSE06": 0.13}, {"nucleus": "¹⁴N", "count": 1, "role": "the one with the most spin in HSE06", "place_Å": "0.79 0.81 -0.69", "neighbours": "1 Be at 1.83 Å, 2 Al at 1.92 to 1.94 Å and 1 Y at 2.19 Å", "spin_on_each_atom": {"HSE06": 0.686, "DD-PBE0": 0.683, "r²SCAN": 0.641, "PBEsol": 0.53, "PBEsol on the mesh": 0.53}, "spin_in_its_sphere_in_HSE06": {"s": 0.021, "p": 0.454}, "isotropic_a_MHz": {"HSE06": 34.2, "DD-PBE0": 33.4, "r²SCAN": 50.3, "PBEsol": 25.1, "PBEsol on the mesh": 24.8}, "core's_part_of_a_in_HSE06_MHz": -32.6, "axial_b_MHz": {"HSE06": 32.6, "DD-PBE0": 32.5, "r²SCAN": 31.2, "PBEsol": 24.9, "PBEsol on the mesh": 24.9}, "principal_values_in_HSE06_MHz": [99.4, 1.61, 1.5], "axis_of_b_in_HSE06": "-0.18 0.95 -0.24", "quadrupole_coupling_eQVzz/h_MHz": {"HSE06": 4.69, "DD-PBE0": 4.67, "r²SCAN": 4.32, "PBEsol": 3.38, "PBEsol on the mesh": 3.34}, "η_in_HSE06": 0.08}, {"nucleus": "¹⁴N", "count": 1, "place_Å": "-0.68 2.97 -0.56", "from_the_nearest_atom_with_the_most_spin_Å": 2.61, "neighbours": "1 Be at 1.79 Å and 3 Al at 1.88 to 1.89 Å", "spin_on_each_atom": {"HSE06": 0.155, "DD-PBE0": 0.156, "r²SCAN": 0.165, "PBEsol": 0.184, "PBEsol on the mesh": 0.178}, "spin_in_its_sphere_in_HSE06": {"s": 0.008, "p": 0.111}, "isotropic_a_MHz": {"HSE06": 17.4, "DD-PBE0": 17.2, "r²SCAN": 20.4, "PBEsol": 13.7, "PBEsol on the mesh": 13.3}, "core's_part_of_a_in_HSE06_MHz": -7.93, "axial_b_MHz": {"HSE06": 8.17, "DD-PBE0": 8.21, "r²SCAN": 8.67, "PBEsol": 9.19, "PBEsol on the mesh": 8.91}, "principal_values_in_HSE06_MHz": [33.7, 9.23, 9.2], "axis_of_b_in_HSE06": "-0.54 0.84 0.02", "quadrupole_coupling_eQVzz/h_MHz": {"HSE06": 1.13, "DD-PBE0": 1.14, "r²SCAN": 1.2, "PBEsol": 1.37, "PBEsol on the mesh": 1.31}, "η_in_HSE06": 0.17}, {"nucleus": "²⁷Al", "count": 1, "place_Å": "2.47 1.35 0.04", "from_the_nearest_atom_with_the_most_spin_Å": 1.92, "neighbours": "4 N at 1.85 to 1.92 Å", "spin_on_each_atom": {"HSE06": -0.003, "DD-PBE0": -0.002, "r²SCAN": -0.004, "PBEsol": -0.001, "PBEsol on the mesh": -0.001}, "spin_in_its_sphere_in_HSE06": {"s": -0.003, "p": -0.005, "d": 0.003}, "isotropic_a_MHz": {"HSE06": -23.4, "DD-PBE0": -23.2, "r²SCAN": -22.8, "PBEsol": -16.9, "PBEsol on the mesh": -17.2}, "axial_b_MHz": {"HSE06": 0.59, "DD-PBE0": 0.6, "r²SCAN": 0.41, "PBEsol": 0.46, "PBEsol on the mesh": 0.48}, "principal_values_in_HSE06_MHz": [-24.2, -23.7, -22.2], "axis_of_b_in_HSE06": "0.93 0.11 0.34", "quadrupole_coupling_eQVzz/h_MHz": {"HSE06": -5.8, "DD-PBE0": -5.79, "r²SCAN": -5.42, "PBEsol": -5.22, "PBEsol on the mesh": -5.17}, "η_in_HSE06": 0.72}, {"nucleus": "²⁷Al", "count": 1, "place_Å": "-2.24 3.87 0.02", "from_the_nearest_atom_with_the_most_spin_Å": 4.37, "neighbours": "4 N at 1.88 to 1.90 Å", "spin_on_each_atom": {"HSE06": 0.014, "DD-PBE0": 0.014, "r²SCAN": 0.015, "PBEsol": 0.016, "PBEsol on the mesh": 0.016}, "spin_in_its_sphere_in_HSE06": {"s": 0.002, "p": 0.008, "d": 0.003}, "isotropic_a_MHz": {"HSE06": 15.3, "DD-PBE0": 15.8, "r²SCAN": 16.2, "PBEsol": 13.9, "PBEsol on the mesh": 13.5}, "axial_b_MHz": {"HSE06": 3.94, "DD-PBE0": 3.98, "r²SCAN": 4.11, "PBEsol": 4.45, "PBEsol on the mesh": 4.38}, "principal_values_in_HSE06_MHz": [23.2, 11.5, 11.3], "axis_of_b_in_HSE06": "0.84 -0.40 -0.37", "quadrupole_coupling_eQVzz/h_MHz": {"HSE06": -1.48, "DD-PBE0": -1.48, "r²SCAN": -1.49, "PBEsol": -1.55, "PBEsol on the mesh": -1.5}, "η_in_HSE06": 0.61}, {"nucleus": "²⁷Al", "count": 1, "place_Å": "0.85 0.44 -2.60", "from_the_nearest_atom_with_the_most_spin_Å": 1.94, "neighbours": "4 N at 1.84 to 1.94 Å", "spin_on_each_atom": {"HSE06": 0.0, "DD-PBE0": 0.0, "r²SCAN": -0.001, "PBEsol": 0.002, "PBEsol on the mesh": 0.002}, "spin_in_its_sphere_in_HSE06": {"s": -0.002, "p": -0.005, "d": 0.003}, "isotropic_a_MHz": {"HSE06": -19.3, "DD-PBE0": -19.1, "r²SCAN": -19.1, "PBEsol": -14.0, "PBEsol on the mesh": -14.2}, "axial_b_MHz": {"HSE06": 0.75, "DD-PBE0": 0.75, "r²SCAN": 0.62, "PBEsol": 0.67, "PBEsol on the mesh": 0.66}, "principal_values_in_HSE06_MHz": [-20.3, -19.7, -17.8], "axis_of_b_in_HSE06": "-0.01 0.52 0.85", "quadrupole_coupling_eQVzz/h_MHz": {"HSE06": 7.95, "DD-PBE0": 7.94, "r²SCAN": 7.4, "PBEsol": 6.94, "PBEsol on the mesh": 6.9}, "η_in_HSE06": 0.89}, {"nucleus": "¹⁴N", "count": 1, "place_Å": "2.46 3.09 -0.58", "from_the_nearest_atom_with_the_most_spin_Å": 2.83, "neighbours": "4 Al at 1.85 to 1.90 Å", "spin_on_each_atom": {"HSE06": 0.025, "DD-PBE0": 0.025, "r²SCAN": 0.028, "PBEsol": 0.029, "PBEsol on the mesh": 0.03}, "spin_in_its_sphere_in_HSE06": {"s": 0.001, "p": 0.019}, "isotropic_a_MHz": {"HSE06": 0.93, "DD-PBE0": 0.89, "r²SCAN": 1.45, "PBEsol": 0.35, "PBEsol on the mesh": 0.32}, "core's_part_of_a_in_HSE06_MHz": -1.39, "axial_b_MHz": {"HSE06": 1.56, "DD-PBE0": 1.57, "r²SCAN": 1.71, "PBEsol": 1.67, "PBEsol on the mesh": 1.71}, "principal_values_in_HSE06_MHz": [4.06, -0.64, -0.63], "axis_of_b_in_HSE06": "0.51 0.86 0.07", "quadrupole_coupling_eQVzz/h_MHz": {"HSE06": -0.25, "DD-PBE0": -0.25, "r²SCAN": -0.25, "PBEsol": -0.27, "PBEsol on the mesh": -0.25}, "η_in_HSE06": 0.53}], "agreement_between_methods": {"about": "Each is against HSE06. The overlap is 1 − Σ|s − s′|/Σ(|s| + |s′|) over all atoms, and is 1 where their spins are the same. The counts and the mean are over the shells above that have a principal value of 5 MHz or more in HSE06, and the mean is of the changes' sizes, in the principal value whose axis lies nearest to that of HSE06's largest. DD-PBE0 has nearly HSE06's share of exact exchange in this host, so their agreement is little test.", "DD-PBE0": {"overlap_of_the_atoms'_spins": 1.0, "shells_with_the_same_sign_of_a": "7 of 7", "same_strongest_shell": true, "mean_change_in_the_largest_principal_value_percent": 1}, "r²SCAN": {"overlap_of_the_atoms'_spins": 0.95, "shells_with_the_same_sign_of_a": "7 of 7", "same_strongest_shell": true, "mean_change_in_the_largest_principal_value_percent": 7}, "PBEsol": {"overlap_of_the_atoms'_spins": 0.84, "shells_with_the_same_sign_of_a": "7 of 7", "same_strongest_shell": true, "mean_change_in_the_largest_principal_value_percent": 23}}, "host_crystal": {"space_group": "P6_3mc", "primitive_cell_Å": ["3.1071 0.0000 0.0000", "-1.5536 2.6908 0.0000", "0.0000 0.0000 4.9789"], "supercell_matrix": [[-4, 0, 0], [1, -2, 2], [2, 5, 0]], "nearest_image_Å": 12.4}, "run_times": ["a rough start in PBEsol or PBEsol+U, an HSE06 relaxation, and the couplings in HSE06 and then in the three other methods, and in PBEsol on a mesh, in VASP (160 atoms): 4,703 s on 16 vCPUs (AMD EPYC)."]}